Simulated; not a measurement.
{"material": "ZnO with Mg on 50% of the cation sites, with the dopants confined to every second basal plane, stress-free", "series": ["ZnO with 24 Mg on cation sites, in a cell of 48 formula units, stress-free: the dopants' arrangement changes", "ZnO with n Mg on cation sites, in a cell of 48 formula units, with the dopants confined to every second basal plane, stress-free: the number n changes"], "method": "Plane-wave PAW DFT in our DFT code, with static nuclei, in a neutral periodic cell of 48 formula units, Zn24Mg24O48. Structures were searched with the learned potential PET-MAD, which also proposed the steps, and relaxed on r²SCAN+rVV10's forces at the k-point (¼, ¼, ¼). Values in r²SCAN, PBEsol and LDA are each relaxed again in that functional, on its own lattice, and HSE06's are single points on the r²SCAN+rVV10 structures. Energies, gaps and charges are taken on four k-points that include Γ, after a search for lower electronic states, which also tries spin in the main method, and in the others if the gap is narrow. A gap is between the last filled and the first empty level there, a defect's included. The smooth cutoff is centred at 570 eV, or 510 eV in HSE06. The cell's size and c/a are free, and it keeps its hexagonal shape. Coordinations are Hoppe's effective ones, with their weighted bond lengths. The dopants' and vacancies' sites aren't searched again in the reversed state, so it can differ in energy. Uniform reversal is a climbing elastic band on which the columns of atoms along c are held in step. The atoms are otherwise free. A barrier is its top over the starting state. That top wasn't tested for a second unstable direction, so a lower way may lie beside it. The polarisation is half the charge that a reversal moves along c, by Berry phases. Those phases, and the images' and the reversed state's energies, are at (¼, ¼, ¼). The steepest slope is the field along c at which the band's own path would run downhill throughout. Nothing is relaxed in a field, so it only estimates the intrinsic coercive field. Real films switch by nuclei and moving walls, at lower fields. The free path holds no atoms, and its barrier depends on the cell's size. It was searched with PET-MAD, on which its way between the saddles rests. The other methods have only the saddle that is highest in the main one.", "known_errors": ["The checks against measurements give mean differences, for r²SCAN+rVV10 unless another method is named. Our marks were set beforehand. A value's is in brackets, and changes between compositions or stresses have to be within 50% of their size, with 80% going the right way.", "The polarisation, against the remanent one of AlScN, AlBN, AlYN, AlGdN, GaScN and ZnMgO films: 7% off on 15 values (mark 10%); the changes are 37% off; 6 of 6 go the right way. This met our marks.", "The steepest slope of a uniform reversal's energy against its polarisation, in stress-free cells, against alloy films' coercive fields: 4.0 times as large on 9 values (mark 50%). This missed our marks. In clamped AlScN it's 6 times. Films switch by nuclei and moving walls.", "That slope's relative changes, against those of coercive fields: the changes are 39% off; 12 of 14 go the right way. This met our marks.", "Barriers have no measured values. Other dopants weren't checked, nor the effects of vacancies.", "VASP's r²SCAN+rVV10 differs by 1% on 6 barriers (of 228 meV per formula unit on average).", "In undoped crystals, on 24 barriers (of 409 meV per formula unit on average), the differences from the RPA are 3% for r²SCAN+rVV10, 4% for r²SCAN, 8% for PBEsol, 4% for LDA and 2% for HSE06.", "The free path is searched twice, the second time harder, and the lower sound one is kept. ", "Our DFT code warns that the Berry phases' mesh is coarse, but 2×2×4 k-points changed 7 polarisations by 0.2% at most.", "Another quasi-random arrangement of the dopants changed 12 uniform barriers by 4% on average, and 19 meV per formula unit at most."], "starting_state": {"r²SCAN+rVV10": {"a_A": 3.254, "c_A": 5.109, "c_over_a": 1.57, "mean_u": 0.3871, "least_and_most_buckling_of_a_column_A": [0.57, 0.58], "volume_per_cation_site_A3": 23.43, "by_element": {"Mg": {"coordination": 4.0, "bond_A": 1.962, "bader_charge_e": 1.73}, "Zn": {"coordination": 4.0, "bond_A": 1.975, "bader_charge_e": 1.27}, "O": {"coordination": 4.0, "bond_A": 1.969, "bader_charge_e": -1.5}}}, "gap_eV": {"r²SCAN+rVV10": 2.29, "HSE06": 3.57}}, "uniform_reversal": {"by the layered hexagonal structure": {"motion": "Each buckled layer flattens, and buckles the other way.", "barrier_meV_per_formula_unit": {"r²SCAN+rVV10": 33.2, "r²SCAN": 39.7, "PBEsol": 35.6, "HSE06": 48.2}, "polarisation_uC_per_cm2": {"r²SCAN+rVV10": 79.6, "r²SCAN": 79.8, "PBEsol": 79.3, "LDA": 81.1}, "steepest_slope_as_a_field_there_and_back_MV_per_cm": {"r²SCAN+rVV10": [9.8, 9.9], "r²SCAN": [11.2, 11.2], "PBEsol": [10.0, 10.0], "LDA": [9.6, 9.6]}, "reversed_state's_energy_meV_per_formula_unit": {"r²SCAN+rVV10": 0.0, "r²SCAN": 0.0, "PBEsol": 0.1, "LDA": 0.1}, "r²SCAN+rVV10": {"anions'_mean_travel_against_the_cations_A": 1.154, "effective_charge_of_an_anion_over_that_travel_e": -2.02, "images": {"charge_switched_uC_per_cm2": [0.0, 6.5, 14.0, 23.3, 36.5, 57.3, 79.3, 101.8, 123.0, 136.1, 145.3, 152.8, 159.3], "energy_meV_per_formula_unit": [0.0, 5.0, 15.6, 27.1, 33.2, 20.5, 0.1, 20.3, 33.2, 27.1, 15.5, 5.0, 0.0], "largest_force_left_eV_per_A": 0.04}}, "top": {"r²SCAN+rVV10": {"a_A": 3.377, "c_A": 4.599, "c_over_a": 1.362, "mean_u": 0.5568, "least_and_most_buckling_of_a_column_A": [-0.26, -0.26], "volume_per_cation_site_A3": 22.71, "by_element": {"Mg": {"coordination": 4.0, "bond_A": 1.984, "bader_charge_e": 1.74}, "Zn": {"coordination": 4.0, "bond_A": 1.988, "bader_charge_e": 1.28}, "O": {"coordination": 4.0, "bond_A": 1.986, "bader_charge_e": -1.51}}}, "gap_eV": {"r²SCAN+rVV10": 2.26, "HSE06": 3.49}}}}, "lowest_free_path_found": {"search": "PET-MAD relaxed 10 paths, towards 1 reversed state. The one that was kept, by its r²SCAN+rVV10 top, began as the route by the layered hexagonal structure, taken as a moving front. It has 2 high summits in PET-MAD, of which r²SCAN+rVV10 refined 1.", "barrier_meV_per_formula_unit": {"r²SCAN+rVV10": 33.2, "r²SCAN": 39.6, "PBEsol": 35.5, "HSE06": 48.1}, "note": "Its columns are in step at its top, as at a saddle of uniform reversal, though a single atom can lead the motion there.", "r²SCAN+rVV10": {"barrier_eV_per_cell": 1.59, "columns_at_the_top": {"under a fifth of the way": 0, "on their way": 24, "over four fifths of the way": 0}}, "top": {"r²SCAN+rVV10": {"a_A": 3.377, "c_A": 4.599, "c_over_a": 1.362, "mean_u": 0.5568, "least_and_most_buckling_of_a_column_A": [-0.26, -0.26], "volume_per_cation_site_A3": 22.71, "by_element": {"Mg": {"coordination": 4.0, "bond_A": 1.985, "bader_charge_e": 1.74}, "Zn": {"coordination": 4.0, "bond_A": 1.987, "bader_charge_e": 1.28}, "O": {"coordination": 4.0, "bond_A": 1.986, "bader_charge_e": -1.51}}}, "gap_eV": {"r²SCAN+rVV10": 2.26, "HSE06": 3.49}}}, "changes": {"from": "ZnO with Mg on 50% of the cation sites, stress-free", "the barrier to uniform reversal by the layered hexagonal structure, in meV per formula unit": {"r²SCAN+rVV10": 2.2, "r²SCAN": 2.1, "PBEsol": 0.2, "LDA": 0.0, "HSE06": 2.8, "methods_agree_on_the_sign": "too close to tell"}, "the barrier on the lowest free path found, in meV per formula unit": {"r²SCAN+rVV10": 2.2, "r²SCAN": 2.1, "PBEsol": 0.2, "LDA": 0.1, "HSE06": 2.9, "methods_agree_on_the_sign": "too close to tell"}, "the polarisation that reverses by the layered hexagonal structure, in μC/cm²": {"r²SCAN+rVV10": -1.0, "r²SCAN": -0.8, "PBEsol": -1.3, "LDA": -1.6, "methods_agree_on_the_sign": "yes"}}, "r²SCAN+rVV10_structure_at_the_top_by_the_layered_hexagonal_structure": {"cell_A": [[10.131, 0.0, 0.0], [0.0, 11.698, 0.0], [0.0, 0.0, 9.198]], "fractional_positions": {"Mg": "0.0000 0.0000 0.9585; 0.1667 0.2500 0.9585; 0.0000 0.0000 0.4585; 0.1667 0.2500 0.4585; 0.0000 0.5000 0.9585; 0.1667 0.7500 0.9585; 0.0000 0.5000 0.4585; 0.1667 0.7500 0.4585; 0.3333 0.0000 0.9585; 0.5000 0.2500 0.9585; 0.3333 0.0000 0.4585; 0.5000 0.2500 0.4585; 0.3333 0.5000 0.9585; 0.5000 0.7500 0.9585; 0.3333 0.5000 0.4585; 0.5000 0.7500 0.4585; 0.6667 0.0000 0.9585; 0.8333 0.2500 0.9585; 0.6667 0.0000 0.4585; 0.8333 0.2500 0.4585; 0.6667 0.5000 0.9585; 0.8333 0.7500 0.9585; 0.6667 0.5000 0.4585; 0.8333 0.7500 0.4585", "Zn": "0.0000 0.1667 0.2066; 0.1667 0.4167 0.2066; 0.0000 0.1667 0.7066; 0.1667 0.4167 0.7066; 0.0000 0.6667 0.2066; 0.1667 0.9167 0.2066; 0.0000 0.6667 0.7066; 0.1667 0.9167 0.7066; 0.3333 0.1667 0.2066; 0.5000 0.4167 0.2066; 0.3333 0.1667 0.7066; 0.5000 0.4167 0.7066; 0.3333 0.6667 0.2066; 0.5000 0.9167 0.2066; 0.3333 0.6667 0.7066; 0.5000 0.9167 0.7066; 0.6667 0.1667 0.2066; 0.8333 0.4167 0.2066; 0.6667 0.1667 0.7066; 0.8333 0.4167 0.7066; 0.6667 0.6667 0.2066; 0.8333 0.9167 0.2066; 0.6667 0.6667 0.7066; 0.8333 0.9167 0.7066", "O": "0.0000 0.0000 0.2368; 0.1667 0.2500 0.2368; 0.0000 0.1667 0.4851; 0.1667 0.4167 0.4851; 0.0000 0.0000 0.7368; 0.1667 0.2500 0.7368; 0.0000 0.1667 0.9851; 0.1667 0.4167 0.9851; 0.0000 0.5000 0.2368; 0.1667 0.7500 0.2368; 0.0000 0.6667 0.4851; 0.1667 0.9167 0.4851; 0.0000 0.5000 0.7368; 0.1667 0.7500 0.7368; 0.0000 0.6667 0.9851; 0.1667 0.9167 0.9851; 0.3333 0.0000 0.2368; 0.5000 0.2500 0.2368; 0.3333 0.1667 0.4851; 0.5000 0.4167 0.4851; 0.3333 0.0000 0.7368; 0.5000 0.2500 0.7368; 0.3333 0.1667 0.9851; 0.5000 0.4167 0.9851; 0.3333 0.5000 0.2368; 0.5000 0.7500 0.2368; 0.3333 0.6667 0.4851; 0.5000 0.9167 0.4851; 0.3333 0.5000 0.7368; 0.5000 0.7500 0.7368; 0.3333 0.6667 0.9851; 0.5000 0.9167 0.9851; 0.6667 0.0000 0.2368; 0.8333 0.2500 0.2368; 0.6667 0.1667 0.4851; 0.8333 0.4167 0.4851; 0.6667 0.0000 0.7368; 0.8333 0.2500 0.7368; 0.6667 0.1667 0.9851; 0.8333 0.4167 0.9851; 0.6667 0.5000 0.2368; 0.8333 0.7500 0.2368; 0.6667 0.6667 0.4851; 0.8333 0.9167 0.4851; 0.6667 0.5000 0.7368; 0.8333 0.7500 0.7368; 0.6667 0.6667 0.9851; 0.8333 0.9167 0.9851"}}, "run_times": ["one route's r²SCAN+rVV10 relaxations and elastic bands in our DFT code, with starts and steps from PET-MAD (96 atoms): 1,119 s on 8 vCPUs (Intel Xeon).", "a search for paths with PET-MAD, and its r²SCAN+rVV10 saddles in our DFT code, 2 runs (96 atoms): 1,370 to 3,163 s each on 16 vCPUs (AMD EPYC, Intel Xeon).", "r²SCAN+rVV10 single points in our DFT code, with a search for lower electronic states and Bader charges (96 atoms): 574 s on 8 vCPUs (AMD EPYC).", "the phases, bands and saddle relaxed again in r²SCAN, in our DFT code, with steps from PET-MAD (96 atoms): 776 s on 8 vCPUs (Intel Xeon).", "r²SCAN single points in our DFT code, with a search for lower electronic states (96 atoms): 206 s on 8 vCPUs (Intel Xeon).", "the phases, bands and saddle relaxed again in PBEsol, in our DFT code, with steps from PET-MAD (96 atoms): 425 s on 8 vCPUs (Intel Xeon).", "PBEsol single points in our DFT code, with a search for lower electronic states (96 atoms): 81 s on 8 vCPUs (AMD EPYC).", "the phases, bands and saddle relaxed again in LDA, in our DFT code, with steps from PET-MAD (96 atoms): 355 s on 8 vCPUs (AMD EPYC).", "LDA single points in our DFT code, with a search for lower electronic states (96 atoms): 102 s on 8 vCPUs (AMD EPYC).", "HSE06 single points in our DFT code, with a search for lower electronic states (96 atoms): 1,419 s on 16 vCPUs (Intel Xeon).", "r²SCAN+rVV10 single points in our DFT code, with a search for lower electronic states and Berry phases (96 atoms): 210 s on 8 vCPUs (AMD EPYC).", "r²SCAN single points in our DFT code, with a search for lower electronic states and Berry phases (96 atoms): 129 s on 8 vCPUs (AMD EPYC).", "PBEsol single points in our DFT code, with a search for lower electronic states and Berry phases (96 atoms): 519 s on 8 vCPUs (Intel Xeon).", "LDA single points in our DFT code, with a search for lower electronic states and Berry phases (96 atoms): 101 s on 8 vCPUs (AMD EPYC)."]}